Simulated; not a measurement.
{"formula": "LaNiO3", "space_group": "R-3c", "property": "relaxed structure and formation energy", "method": {"name": "r²SCAN+U (U = 2.4 eV on Ni)", "program": "dft", "known_error": "On oxides and halides with a U in our tests, it missed measured formation enthalpies by 0.03 eV per atom and volumes by 1% on average. Its competing phases and elements may have used any of our builds. Put on one zero, their energies agreed within 0.13 meV per atom in nine of ten, but about one magnetic run in fifty ended in another state."}, "notes": ["A learned potential took the relaxation's first steps, and DFT finished it. No distortion of lower symmetry was looked for, except any that an order of spins or orbitals brings, so the crystal may be unstable against one.", "The hull is built from a list of measured and predicted phases of these elements, in the same method. Most of those were relaxed by a learned potential and then loosely by DFT, which in a few left the potential's cell as it was.", "The energies of the metals with a U, and of O₂, F₂ and Cl₂, each have a shift that is fitted to measured formation enthalpies.", "The states at the Fermi level are averaged over about 0.1 eV.", "The formation energy is relative to double hcp La, Ni's fitted energy and O₂'s fitted energy.", "r²SCAN+U can choose the wrong magnetic order, or give one to a crystal that really has none."], "caution": "Some of these results are doubtful; see the notes after them.", "structure": {"cell": {"a": 5.484, "c": 13.116}, "sites": [["La", "6a", 0, 0, 0.25], ["Ni", "6b", 0, 0, 0], ["O", "18e", 0.446, 0, 0.25]], "relaxed_in": "r²SCAN+U (U = 2.4 eV on Ni)", "before_relaxation": {"source": "a measured one from the Crystallography Open Database", "space_group": "R-3c", "cell": {"a": 5.453, "c": 13.101}, "sites": [["La", "6a", 0, 0, 0.25], ["Ni", "6b", 0, 0, 0], ["O", "18e", 0.4532, 0, 0.25]]}}, "values": {"formation_energy_eV_per_atom": -2.478, "energy_above_hull_meV_per_atom": 0, "band_gap_eV": 0.0, "states_at_fermi_level_per_eV_per_atom": 0.13, "unenhanced_sommerfeld_coefficient_mJ_per_K2_per_mol_of_atoms": 0.31, "density_g_per_cm3": 7.16, "volume_Å3_per_atom": 11.39, "magnetic_order": "ferromagnetic", "kind_of_order_is_decided_in_this_method": true, "net_moment_μB_per_formula_unit": 1.0, "dimensions_of_bonding": 3, "is_polar": false, "nearest_neighbours_Å": {"Ni–O": 1.95, "La–O": 2.45}, "neighbours": {"La": "12 O (3 at 2.45, 6 at 2.72 and 3 at 3.04 Å) [distorted LaO₁₂ cuboctahedron]", "Ni": "6 O at 1.95 Å [NiO₆ octahedron]", "O": "2 Ni at 1.95 Å (162° apart) and 4 La (1 at 2.45, 2 at 2.72 and 1 at 3.04 Å)"}, "shortest_distances_of_other_pairs_Å": {"La–Ni": 3.28, "La–La": 3.85, "Ni–Ni": 3.85}, "lowest_mixture_of_other_formulas": [{"formula": "La2O2(O2)", "space_group": "C2/m", "share_of_atoms": 0.36, "formation_energy_eV_per_atom": -3.24, "structure_is_by_analogy": true}, {"formula": "La4Ni3O10", "space_group": "Cmce", "share_of_atoms": 0.34, "formation_energy_eV_per_atom": -2.717, "structure_is_from": "the Materials Project"}, {"formula": "Ni7O8", "space_group": "Fm-3m", "share_of_atoms": 0.3, "formation_energy_eV_per_atom": -1.166, "structure_is_from": "our own calculations"}], "energy_above_that_mixture_meV_per_atom": -39}, "measured": ["Measured at an unlisted temperature: a = 5.453 Å and c = 13.101 Å (García-Muñoz et al., Physical Review B, 1992; COD 1000308). The relaxed volume is 1.3% larger. In the measured cell, the relaxed fractional coordinates put every atom within 0.04 Å of its measured place.", "Measurements find no magnetic order, down to 4 K, by beta-detected NMR, on a single crystal (Karner et al., arXiv:1906.07878, 2019).", "The measured bulk modulus is about 188 GPa, at room temperature (quoted by Masys and Jonauskas, arXiv:1501.07722, 2015).", "The measured Debye temperature is 465 K, from the low-temperature heat capacity, on a single crystal (Zhang et al., arXiv:1705.00570, 2017).", "The measured mean linear thermal expansion is 13.7 × 10⁻⁶/K, a mean over that range, from 298 to 1,223 K, by dilatometry, on a porous polycrystal (Yaremchenko et al., ECS Transactions, 2019).", "The measured resistivity is 125 μΩ cm, at 300 K, by a four-probe method, on a single crystal (Zhang et al., arXiv:1705.00570, 2017).", "The measured Sommerfeld coefficient is 11.7 mJ/K² per mole of formula units, on a single crystal (quoted by Zhang et al., Nature Communications, 2020).", "Measured: Sommerfeld coefficient 2.34 mJ/(K² mol of atoms) (on a single crystal).", "Measured: density 7.219 g/cm³ (rhombohedral).", "Measured: volume 11.25 Å³/atom (diffraction).", "Measured: volume 11.30 Å³/atom (diffraction)."], "notes_on_the_results": {"notes": ["Through its 12 O, La shares faces with 6 La and 8 Ni, and corners with 12 La. Through its 6 O, Ni shares faces with 8 La, and corners with 6 Ni (Ni–O–Ni 162°).", "Another structure of this formula, one built by analogy with a form of ErNiO₃, in space group Pnma, lies 1 meV per atom above the crystal, which counts as a tie, and has nearly the same volume.", "The relaxed crystal is itself among the listed phases, one from the Materials Project, and the Materials Project or the COD lists a sample in its space group.", "The Ni ions lie on a symmetry axis and, by a rough count from the net moment, may have their d level partly filled, and no run started from a Jahn–Teller distortion that alternates from ion to ion. So r²SCAN+U could have missed a gap that needs such a distortion, or an order of the orbitals or charges.", "Occupations of the d shells' natural orbitals, out of 1 for each spin, with U = 2.4 eV on Ni: Ni, majority 1.00 × 3, 0.85 × 2 and minority 1.00, 0.99 × 2, 0.24 × 2.", "The electrons with a U may settle in several states, and this is the lowest that a search found in this cell.", "It has no gap, as the valence and conduction bands overlap, by at least 0.54 eV.", "The crystal comes out as a metal with its U, which suits insulators: a U favours moments, and an order of charges or orbitals that would open a gap can be missed."]}, "run_times": {"relaxation_and_ground_state": ["r²SCAN+U single point, 26 runs: from 4 s (10 atoms, 50 k-points, spin-polarised, light settings) to 36 s (10 atoms, 9×9×9 k-mesh, spin-polarised) on 4 vCPUs, summing to 6.2 min.", "r²SCAN+U single point (40 atoms, 128 k-points, spin-polarised, light settings): 41 s on 16 vCPUs (AMD EPYC).", "r²SCAN+U search for the lowest filling of the orbitals, 3 runs (10 atoms, 3×3×3 k-mesh, spin-polarised, light settings): 4 to 15 s each on 4 vCPUs, summing to 30 s.", "r²SCAN+U relaxation (10 atoms, 7×7×7 k-mesh, spin-polarised, 5 steps): 25 s on 4 vCPUs (Intel Xeon 6975P-C).", "r²SCAN+U relaxation, 3 runs (20 atoms, spin-polarised): from 5 s (392 k-points, 4 steps) to 7 s (200 k-points, 9 steps) on one H100 GPU, summing to 19 s.", "r²SCAN+U relaxation, 3 runs (40 atoms, spin-polarised): from 76 s (100 k-points, 6 steps) to 2.6 min (196 k-points, 5 steps) on 16 vCPUs (AMD EPYC), summing to 5.5 min.", "r²SCAN+U single point (10 atoms, 50 k-points, spin-polarised, light settings): 16 s on 4 vCPUs (Intel Xeon 6975P-C).", "r²SCAN+U single point with band energies, 5 runs (10 atoms, 9×9×9 k-mesh, spin-polarised): from 16 s (bands at 22 k-points) to 70 s (bands at 688 k-points) on 4 vCPUs, summing to 3.0 min.", "Together these used 2.3 vCPU-hours and 19 s of an H100."]}}